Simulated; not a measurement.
{"formula": "Mg5Pd6Al", "space_group": "Immm", "property": "optical response and colour of a metal", "method": {"name": "r²SCAN", "program": "dft", "known_error": "In our tests on 21 metals, its reflectance near 633 nm missed the measured one by 4 percentage points in the median, but by 19 to 28 in copper, TiN and AuAl₂, and in an earlier test by 38 in VN."}, "notes": ["The spectrum is that of independent particles, without local fields or spin–orbit coupling. The free electrons' damping isn't calculated, but taken as 0.1 eV. The transitions between bands are smeared by 0.1 eV, and their lifetimes, which would smooth peaks and dips, are left out.", "A reflectance is a flat surface's at normal incidence, and the colour is that of its mirror reflection in daylight. They and ε are means over polarisations. The film is free-standing and has that mean ε, and the sunlight is AM1.5G. The sphere is far smaller than the wavelength, and a value for a range is a mean over photon energy.", "The lowest plasmon is taken as the first energy at which ε₁ rises through zero with an ε₂ under 2, or under 5 if that zero is sharp. The strongest peak of energy loss can lie far higher. Over 8 eV ε₁ often grazes zero, so the plasmon can be many eV wide, and another zero could have counted. Its energy hasn't been tested against measurement."], "values": {"unscreened_plasma_energy_of_free_electrons_eV": 7.08, "least_unscreened_plasma_energy_over_polarisations_eV": 6.84, "polarisation_of_plasmon_and_onset": "none, as they are those of the mean ε", "lowest_plasmon_eV": 15.06, "interband_onset_eV": null, "reflectance_percent": {"450 nm": 47, "550 nm": 61, "633 nm": 71, "650 nm": 74}, "permittivity_at_633_nm": {"ε1": -8.9, "ε2": 6.3}, "interband_ε2": {"0.5 eV": 46, "0.75 eV": 14, "1 eV": 6.7, "1.25 eV": 4.5, "1.5 eV": 3.8, "2 eV": 5.8, "3 eV": 6.0, "5 eV": 4.4}, "plasmonic_quality_−ε1/ε2_at_633_nm": 1.4, "colour_CIELAB": {"L*": 83, "a*": 2, "b*": 14, "C*": 14}, "sunlight_absorbed_by_an_opaque_piece_percent": 24, "daylight_through_a_10_nm_film_percent": 48, "width_of_hyperbolic_range_eV": 0.0, "absorption_of_a_small_sphere_in_water_um2_per_um3": {"400 to 700 nm": 36, "700 to 1350 nm": 2.4}, "mean_interband_ε2_from_800_to_2500_nm": 11}, "structure": {"cell": {"a": 4.439, "b": 6.267, "c": 13.306}, "sites": [["Mg", "2a", 0, 0, 0], ["Mg", "4i", 0, 0, 0.3295], ["Mg", "4j", 0.5, 0, 0.1655], ["Pd", "4h", 0, 0.2367, 0.5], ["Pd", "8l", 0, 0.2572, 0.1616], ["Al", "2d", 0.5, 0, 0.5]], "relaxed_in": "r²SCAN", "starting_structure": "a calculated one from the Alexandria database"}, "ground_state": {"method": "r²SCAN", "program": "dft", "energy_above_hull_meV_per_atom": 0, "magnetic_order": "none"}, "notes_on_the_results": {"notes": ["The free electrons' plasma energy is 7.08 eV (7.4 along a, 6.8 along b and 7.0 along c). The mean ε₁ first rises through zero at 6.78 eV, but with an ε₂ of 2.5 that is too damped to count as a plasmon. With such a loss a zero counts only if its width is under a fifth of its energy, and this one's width is 4.13 eV. The lowest zero that is sharp, or has little loss, is the plasmon at 15.06 eV.", "Up to 8 eV, the mean ε₂ of the transitions between bands has a local peak of 8.6 at 3.4 eV. It is already over 1 at 0.3 eV, the lowest energy that is looked at, so no onset is given. A clear window, in which it stays under 1 just above the plasmon, is looked for only where the plasmon lies under 5 eV.", "Between 0.5 and 5 eV, a small sphere of it in water absorbs with its most prominent peak at 2.80 eV, where its cross-section for each volume is 49 μm² per μm³ and ε is −2.6 + 5.9i. By 5 eV that cross-section has risen further, to 98. The sphere's plasmon needs ε₁ near −3.5 and a small ε₂.", "From 3.24 eV to 3.36 eV, ε₁ is negative for one polarisation and positive for another. But to count as hyperbolic it has to be larger in size than ε₂ in both, and no such range is 0.05 eV wide. Within that stretch it comes nearest at 3.31 eV, where ε is 0.22 + 7.6i along a, −0.11 + 7.8i along b and −0.20 + 7.0i along c."]}, "run_times": {"this_property": ["r²SCAN single point with independent-particle optics (12 atoms, 320 k-points, 160-point k-mesh for the optics, 171 bands, k·p interpolation between the k-points): 3.6 min on 4 vCPUs (AMD EPYC)."]}}